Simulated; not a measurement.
{"formula": "HoB6", "space_group": "Pm-3m", "property": "electric field gradients and quadrupole couplings", "method": {"name": "r²SCAN", "program": "our DFT code", "known_error": "In our tests on 74 crystals, 83 quadrupole couplings of various elements lay typically 10% from the measured ones, and within 25% four times in five, though small ones can be far off."}, "notes": ["The gradients are for atoms at rest. Vzz is the tensor's principal value of largest size. A coupling is the size of eQVzz/h, for the isotope's tabulated quadrupole moment Q (Stone, IAEA, INDC(NDS)-0833, 2021).", "In our tests on five metals of lanthanides with 4f in the core, each relaxed in both codes, our DFT code's and VASP's gradients at atoms other than the lanthanide and Pt differed by up to a quarter, and small ones and their asymmetries by more.", "Any hyperfine field from the 4f moments of Ho is left out.", "The remaining notes are on the crystal's structure and ground state.", "Ho is calculated as trivalent, with its 4f electrons held in the core, so their moment and levels are left out. Its PAW file is pslibrary's, regenerated with an added f projector that was set by agreement with VASP."], "values": {"sites": {"Ho": {"Vzz_1e21_V_per_m2": 0.0}, "B": {"Vzz_1e21_V_per_m2": -1.21, "asymmetry": 0.0, "Vzz_axis": "along ⟨100⟩ (towards a neighbouring B)", "isotope": "11B", "quadrupole_coupling_size_MHz": 1.19, "highest_NQR_line_MHz": 0.593}}}, "structure": {"cell": {"a": 4.077}, "sites": [["Ho", "1a", 0, 0, 0], ["B", "6f", 0.1986, 0.5, 0.5]], "relaxed_in": "r²SCAN", "starting_structure": "a calculated one from the Materials Project"}, "ground_state": {"method": "r²SCAN", "program": "our DFT code", "energy_above_hull_meV_per_atom": 40, "magnetic_order_without_4f_moments": "none"}, "notes_on_the_results": {"notes": ["Among the atoms of B, Vzz lies along 3 different directions.", "By Löwdin's projections, B's p orbital along the axis of Vzz holds 0.93 electrons, and the two across it 0.80 each on average. These counts move charge from anions to cations, so they compare only between sites with like neighbours, and to about 0.03 electron. In our tests an imbalance of under 0.2 electron followed the gradient poorly."]}, "run_times": {"this_property": ["Our DFT code, r²SCAN single point with electric field gradients, 2 runs (7 atoms): 5 s (2,916 k-points) and 9 s (5,488 k-points) on 4 vCPUs (AMD EPYC).", "Our DFT code, r²SCAN single point (7 atoms, 1,372 k-points): 5 s on 4 vCPUs (AMD EPYC).", "Together these used 76 vCPU-seconds."]}}